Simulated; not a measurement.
{"formula": "SbSI", "space_group": "Pnma", "property": "relaxed structure and ground state", "method": {"name": "SCAN", "program": "VASP 6.6.1", "in_general": "The crystal is relaxed with density functional theory in VASP, a plane-wave PAW code, using SCAN, a meta-GGA functional, with spin. DFT starts from a learned potential's guess (PET-MAD or PET-OMat) where that lies near the starting structure, and from the starting structure too where the guess goes far. A few collinear magnetic orders are tried wherever a moment survives, and the relaxation keeps the starting symmetry unless such an order lowers it. All this is at 0 K, for perfectly ordered crystals, without zero-point energy, spin–orbit coupling, a Hubbard U or long-range dispersion forces. VASP gives the energies, forces and stresses, and our own optimiser moves the atoms and the cell, with the stress corrected for the finite cutoff.", "caveats": ["Spin–orbit coupling, which is left out, may narrow this gap. In our tests on 207 iodides, pooled over methods from PBE and r²SCAN to hybrids and G₀W₀, it took 0.2 eV off the gap in the median, and up to 0.5."]}, "values": {"volume_Å3_per_atom": 31.29, "density_g_per_cm3": 4.97, "formation_energy_eV_per_atom": -0.307, "band_gap_eV": 1.8, "least_direct_gap_eV": 1.92, "magnetic_order": "none"}, "structure": {"cell": {"a": 8.761, "b": 4.099, "c": 10.455}, "sites": [["Sb", "4c", 0.1083, 0.25, 0.1253], ["S", "4c", 0.3443, 0.25, 0.4604], ["I", "4c", 0.0168, 0.25, 0.6768]], "relaxed_in": "SCAN", "starting_structure": "a measured one from the Crystallography Open Database", "before_relaxation": {"space_group": "Pnma", "cell": {"a": 8.52, "b": 4.1, "c": 10.13}, "sites": [["Sb", "4c", 0.1189, 0.25, 0.1243], ["S", "4c", 0.3404, 0.25, 0.4502], ["I", "4c", 0.008, 0.25, 0.6724]]}}, "measured": ["Measured at an unlisted temperature: a = 8.520 Å, b = 4.100 Å and c = 10.130 Å (Kikuchi et al., Journal of the Physical Society of Japan 23, 337, 1967; COD 1537520). The relaxed volume is 6.1% larger. In the measured cell, the relaxed fractional coordinates put every atom within 0.11 Å of its measured place."], "notes_on_the_results": {"notes": ["Relaxed SbSI: space group Pnma, 12 atoms in the primitive cell, 31.29 Å³ per atom, 4.97 g/cm³", "Neighbours: Sb has 3 S (1 at 2.48 and 2 at 2.71 Å) and 2 I at 3.11 Å. S has 3 Sb (1 at 2.48 and 2 at 2.71 Å). I has 2 Sb at 3.11 Å (82° apart). The shortest Sb–Sb distance is 3.83 Å.", "The strongest bonds, judged by their lengths, form chains, and the shortest contact between those is S–I at 3.65 Å.", "Formation energy: −0.307 eV per atom, from rhombohedral Sb (space group R-3m), orthorhombic S₈ (space group Fddd) and solid I₂ (space group Cmce).", "Magnetism: no moments survive from a start with parallel spins.", "Band gap (SCAN): 1.80 eV, indirect, from a point near k = (0.49, 0.15, 0) to a point near k = (0.37, 0, 0.44). The least direct gap is 1.92 eV, at a point near k = (0.22, 0, 0.33). Spin–orbit coupling, which is left out, may narrow this gap. In our tests on 207 iodides, pooled over methods from PBE and r²SCAN to hybrids and G₀W₀, it took 0.2 eV off the gap in the median, and up to 0.5. Here k is in the reciprocal axes of the conventional cell."]}, "run_times": {"this_calculation": ["VASP, SCAN single point (12 atoms, 16 k-points, spin-polarised, light settings): 5.3 min on 4 vCPUs (AMD EPYC).", "The learned potential PET-OMat, finite-difference Hessian to precondition DFT's relaxation, 2 runs (12 atoms): 8 to 12 s each on 4 vCPUs (Intel Xeon).", "VASP, SCAN relaxation (12 atoms, 16 k-points, 7 steps): 23 min on 4 vCPUs (AMD EPYC).", "VASP, SCAN relaxation (12 atoms, 60 k-points, 6 steps): 15 min on 16 vCPUs (AMD EPYC).", "VASP, SCAN single point with band energies (12 atoms, 36 k-points, bands at 221 k-points): 13 min on 16 vCPUs (Intel Xeon).", "Together these used 9.3 vCPU-hours."]}}